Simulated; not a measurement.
{"formula": "CuAs2O4", "space_group": "P4_2/mbc", "property": "the elastic constants, and the bulk, shear and Young's moduli, in a hybrid", "method": {"name": "small strains in a hybrid, starting from the crystal as relaxed in r²SCANh", "program": "dft", "run_in": "r²SCANh", "as_run": ["The DFT code strained the relaxed crystal in r²SCANh. Its stresses aren't corrected for its coarse k-mesh, since we make no such correction for a magnetic insulator."], "by_quantity": ["bulk modulus: r²SCANh, Hill's mean"], "in_general": "The crystal is strained slightly along each independent direction, in the hybrid that relaxed it and its own magnetic order. Each cell's atoms are relaxed on a coarse k-mesh, and r²SCAN's change of stress on a fine one corrects for that, except in a magnetic or correlated insulator, or where a strain nearly closes r²SCAN's gap. The moduli are Hill's means at 0 K. The DFT code relaxes the crystal and each strained cell's atoms, and gives the stresses. Our own scripts combine them and fit the constants."}, "notes": ["The DFT code strained the relaxed crystal in r²SCANh. Its stresses aren't corrected for its coarse k-mesh, since we make no such correction for a magnetic insulator."], "caution": "Some of these results are doubtful; see the notes after them.", "structure": {"cell": {"a": 8.657, "c": 5.531}, "sites": [["Cu", "4d", 0, 0.5, 0.25], ["As", "8h", 0.1591, 0.2029, 0], ["O", "8g", 0.2049, 0.7049, 0.25], ["O", "8h", 0.1209, 0.4024, 0]], "relaxed_in": "r²SCANh", "starting_structure": "a measured one from the Crystallography Open Database"}, "values": {"bulk_modulus_in_GPa": 36, "shear_modulus_in_GPa": 18, "Young's_modulus_in_GPa": 47}, "notes_on_the_results": {"notes": ["Elastic constants in GPa (atoms relaxed under strains of about 1%, x along a and y in the plane of a and b): C₁₁ = 35.8, C₁₂ = 28.1, C₁₃ = 18.1, C₃₃ = 176, C₄₄ = 19.2, C₆₆ = 26.2.", "A polycrystal, by Hill's mean: bulk modulus 36.3 GPa, shear modulus 18.5 GPa, Young's modulus 47.4 GPa, Poisson's ratio 0.28. The crystal is so anisotropic that the mean is only a rough guide, since Reuss's and Voigt's bounds put the bulk modulus between 30.8 and 41.8 GPa and the shear modulus between 11.8 and 25.1 GPa."]}, "run_times": {"this_calculation": ["r²SCANh relaxation in a fixed cell for the elastic constants, 5 runs (28 atoms, 16 k-points, spin-polarised): from 68 s (1 step) to 2.4 min (6 steps) on 16 vCPUs, summing to 9.1 min."]}}